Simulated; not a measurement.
{"material": "Si₀.₇₅Ge₀.₂₅/Ge on Si₀.₇₅Ge₀.₂₅(001)", "family": "junctions of silicon, germanium and tin", "design": {"substrate": "Si0.75Ge0.25", "face": "001", "first": "Si0.75Ge0.25", "second": "Ge"}, "junction": "Si₀.₇₅Ge₀.₂₅/Ge on Si₀.₇₅Ge₀.₂₅(001)", "substrate": "Si0.75Ge0.25", "face": "001", "method": "VASP. Each layer is strained to the substrate's lattice and relaxed in r²SCAN+rVV10. Its band edges are HSE06's, plus the shift that spin–orbit coupling gives the valence edge in r²SCAN. A superlattice of the two, relaxed in r²SCAN, lines them up. An alloy's conduction edge is the centre of its lowest unfolded valley. Its valence edge comes from the centre of its cell's three top levels, split again by the standard three-band formula, with its parents' calculated splitting under this strain and the cell's own strength of spin–orbit coupling.", "check_against_measurements": {"summary": "Against 19 measured junctions on (001), the barrier for holes missed by 0.10 eV on average, which passed narrowly. Most were measured by only one laboratory each, 17 have pure silicon as one side, and only three differ in tin, by up to 10%. The four barriers for electrons all join silicon to alloys with at most 35% germanium, so those in germanium-rich or tin alloys are unchecked, as are junctions of germanium with its tin alloys, the (110) face and the gaps.", "properties": {"barrier for holes": {"bar": "met", "least_change_taken_as_resolved": "0.2 eV"}, "barrier for electrons": {"bar": "missed, with only four measured junctions against the six needed, though those were 0.05 eV off on average", "least_change_taken_as_resolved": "0.2 eV"}}}, "limits": "The atoms are at rest and the interfaces abrupt. Each layer is taken as coherent and uniform, whether or not it could be grown so. This method's gaps are mostly too small, by up to about 0.3 eV in cubic III–V compounds, 0.5 in cubic II–VI ones and 0.9 in ZnO, so it can close a narrow gap that is really open. Against the centre of the top levels in cells of 256 atoms, in r²SCAN without spin–orbit coupling, an alloy's valence edge was mostly within 0.04 eV, but up to 0.12 too low in alloys of very unlike anions, whose highest, partly localised level lay up to 0.18 above it. The small cell also mixes the valleys, so the conduction edge can lie 0.3 eV above the cell's lowest level, and is then uncertain by about 0.1.", "definition": "A barrier is the step in energy that a carrier meets in passing from the first layer into the second, as the mean of the superlattice's two interfaces. For electrons it is the second layer's conduction edge less the first's, and for holes the first layer's valence edge less the second's.", "barriers_eV": {"HSE06": {"electrons": 0.348, "holes": -0.726}, "HSE06 with spin–orbit coupling": {"electrons": 0.348, "holes": -0.784}}, "alignment_as_calculated": "of type II, with electrons in the first layer and holes in the second, whose edges lie 0.24 eV apart", "first_layer": {"material": "Si0.75Ge0.25", "cell": "one special quasirandom structure of 32 atoms", "unstrained_a_by_Vegards_law_A": 5.486, "mean_strain_in_plane_percent": 0.0, "strain_along_growth_axis_percent": -0.18, "mean_tensile_stress_in_plane_GPa": 0.2, "mean_bond_lengths_A": {"Ge–Ge": 2.429, "Si–Ge": 2.39, "Si–Si": 2.358}, "band_gap_eV": {"HSE06": 1.059, "HSE06 with spin–orbit coupling": 1.02}, "HSE06_valleys_above_conduction_edge_eV": {"Δ": [0.03, 0.04, 0.0], "X": [0.12, 0.16, 0.09], "L": [0.78, 0.79, 0.78, 0.79], "Γ": [2.09]}, "splitting_of_top_two_valence_bands_from_its_parents_under_this_strain_eV": 0.0, "small_cells_own_highest_level_above_the_valence_edge_eV": 0.005, "structure_before_relaxing": {"cell_A": [[7.758, 0.0, 0.0], [0.0, 7.758, 0.0], [0.0, 0.0, 10.972]], "symbols": ["Si", "Si", "Si", "Ge", "Ge", "Si", "Si", "Si", "Si", "Si", "Si", "Si", "Ge", "Si", "Ge", "Si", "Si", "Si", "Si", "Si", "Ge", "Si", "Si", "Si", "Si", "Ge", "Ge", "Si", "Si", "Ge", "Si", "Si"], "positions_A": [[0.0, 0.0, 0.686], [1.94, 0.0, 2.057], [1.94, 1.94, 3.429], [0.0, 1.94, 4.8], [0.0, 0.0, 6.172], [1.94, 0.0, 7.543], [1.94, 1.94, 8.915], [0.0, 1.94, 10.286], [0.0, 3.879, 0.686], [1.94, 3.879, 2.057], [1.94, 5.819, 3.429], [0.0, 5.819, 4.8], [0.0, 3.879, 6.172], [1.94, 3.879, 7.543], [1.94, 5.819, 8.915], [0.0, 5.819, 10.286], [3.879, 0.0, 0.686], [5.819, 0.0, 2.057], [5.819, 1.94, 3.429], [3.879, 1.94, 4.8], [3.879, 0.0, 6.172], [5.819, 0.0, 7.543], [5.819, 1.94, 8.915], [3.879, 1.94, 10.286], [3.879, 3.879, 0.686], [5.819, 3.879, 2.057], [5.819, 5.819, 3.429], [3.879, 5.819, 4.8], [3.879, 3.879, 6.172], [5.819, 3.879, 7.543], [5.819, 5.819, 8.915], [3.879, 5.819, 10.286]]}, "structure_after_relaxing": {"cell_A": [[7.758, 0.0, 0.0], [0.0, 7.758, 0.0], [0.0, 0.0, 10.953]], "symbols": ["Si", "Si", "Si", "Ge", "Ge", "Si", "Si", "Si", "Si", "Si", "Si", "Si", "Ge", "Si", "Ge", "Si", "Si", "Si", "Si", "Si", "Ge", "Si", "Si", "Si", "Si", "Ge", "Ge", "Si", "Si", "Ge", "Si", "Si"], "positions_A": [[0.004, 0.008, 0.691], [1.947, -0.003, 2.044], [1.967, 1.939, 3.381], [0.002, 1.931, 4.744], [0.004, -0.018, 6.189], [1.944, 0.024, 7.559], [1.944, 1.939, 8.907], [0.011, 1.937, 10.267], [0.024, 3.873, 0.664], [1.943, 3.882, 2.037], [1.944, 5.82, 3.403], [0.031, 5.826, 4.774], [0.025, 3.896, 6.16], [1.967, 3.855, 7.538], [1.947, 5.819, 8.914], [-0.016, 5.822, 10.293], [3.875, 0.003, 0.685], [5.811, 0.023, 2.03], [5.79, 1.919, 3.407], [3.874, 1.955, 4.767], [3.875, 0.006, 6.167], [5.814, -0.003, 7.576], [5.816, 1.92, 8.933], [3.87, 1.933, 10.272], [3.856, 3.877, 0.659], [5.816, 3.854, 2.023], [5.815, 5.84, 3.431], [3.848, 5.802, 4.793], [3.855, 3.872, 6.14], [5.789, 3.883, 7.554], [5.812, 5.839, 8.94], [3.896, 5.826, 10.298]]}}, "second_layer": {"material": "Ge", "cell": "four atoms", "unstrained_a_by_Vegards_law_A": 5.65, "mean_strain_in_plane_percent": -2.9, "strain_along_growth_axis_percent": 2.15, "mean_tensile_stress_in_plane_GPa": -4.7, "mean_bond_lengths_A": {"Ge–Ge": 2.417}, "band_gap_eV": {"HSE06": 0.681, "HSE06 with spin–orbit coupling": 0.583}, "HSE06_valleys_above_conduction_edge_eV": {"Δ": [-0.0, -0.0, 0.51], "L": [0.06, 0.06, 0.06, 0.06], "X": [0.22, 0.22, 0.67], "Γ": [0.43]}, "r2SCAN_splitting_of_top_two_valence_bands_eV": 0.148, "structure_before_relaxing": {"cell_A": [[3.879, 0.0, 0.0], [0.0, 3.879, 0.0], [0.0, 0.0, 5.809]], "symbols": ["Ge", "Ge", "Ge", "Ge"], "positions_A": [[0.0, 0.0, 0.726], [1.94, 0.0, 2.178], [1.94, 1.94, 3.63], [0.0, 1.94, 5.083]]}, "structure_after_relaxing": {"cell_A": [[3.879, 0.0, 0.0], [0.0, 3.879, 0.0], [0.0, 0.0, 5.771]], "symbols": ["Ge", "Ge", "Ge", "Ge"], "positions_A": [[-0.0, -0.0, 0.721], [1.94, 0.0, 2.164], [1.94, 1.94, 3.607], [0.0, 1.94, 5.05]]}}, "superlattice_before_relaxing": {"cell_A": [[7.758, 0.0, 0.0], [0.0, 7.758, 0.0], [0.0, 0.0, 33.743]], "symbols": ["Si", "Si", "Si", "Ge", "Ge", "Si", "Si", "Si", "Si", "Si", "Si", "Si", "Ge", "Si", "Ge", "Si", "Si", "Si", "Si", "Si", "Ge", "Si", "Si", "Si", "Si", "Ge", "Ge", "Si", "Si", "Ge", "Si", "Si", "Si", "Si", "Si", "Ge", "Si", "Si", "Si", "Si", "Si", "Si", "Si", "Si", "Si", "Ge", "Ge", "Si", "Ge", "Ge", "Ge", "Ge", "Ge", "Ge", "Ge", "Ge", "Ge", "Ge", "Ge", "Ge", "Ge", "Ge", "Ge", "Ge", "Ge", "Ge", "Ge", "Ge", "Ge", "Ge", "Ge", "Ge", "Ge", "Ge", "Ge", "Ge", "Ge", "Ge", "Ge", "Ge", "Ge", "Ge", "Ge", "Ge", "Ge", "Ge", "Ge", "Ge", "Ge", "Ge", "Ge", "Ge", "Ge", "Ge", "Ge", "Ge"], "positions_A": [[0.004, 0.008, 0.691], [1.947, 7.756, 2.044], [1.967, 1.939, 3.381], [0.002, 1.931, 4.744], [0.004, 7.74, 6.189], [1.944, 0.024, 7.559], [1.944, 1.939, 8.907], [0.011, 1.937, 10.267], [0.024, 3.873, 0.664], [1.943, 3.882, 2.037], [1.944, 5.82, 3.403], [0.031, 5.826, 4.774], [0.025, 3.896, 6.16], [1.967, 3.855, 7.538], [1.947, 5.819, 8.914], [7.742, 5.822, 10.293], [3.875, 0.003, 0.685], [5.811, 0.023, 2.03], [5.79, 1.919, 3.407], [3.874, 1.955, 4.767], [3.875, 0.006, 6.167], [5.814, 7.755, 7.576], [5.816, 1.92, 8.933], [3.87, 1.933, 10.272], [3.856, 3.877, 0.659], [5.816, 3.854, 2.023], [5.815, 5.84, 3.431], [3.848, 5.802, 4.793], [3.855, 3.872, 6.14], [5.789, 3.883, 7.554], [5.812, 5.839, 8.94], [3.896, 5.826, 10.298], [0.004, 0.008, 11.643], [1.947, 7.756, 12.996], [1.967, 1.939, 14.334], [0.002, 1.931, 15.697], [0.024, 3.873, 11.617], [1.943, 3.882, 12.99], [1.944, 5.82, 14.356], [0.031, 5.826, 15.727], [3.875, 0.003, 11.638], [5.811, 0.023, 12.983], [5.79, 1.919, 14.359], [3.874, 1.955, 15.719], [3.856, 3.877, 11.612], [5.816, 3.854, 12.975], [5.815, 5.84, 14.383], [3.848, 5.802, 15.746], [0.0, 0.0, 17.15], [1.94, 0.0, 18.593], [1.94, 1.94, 20.036], [0.0, 1.94, 21.479], [0.0, 0.0, 22.922], [1.94, 0.0, 24.365], [1.94, 1.94, 25.807], [0.0, 1.94, 27.25], [0.0, 0.0, 28.693], [1.94, 0.0, 30.136], [1.94, 1.94, 31.579], [0.0, 1.94, 33.022], [0.0, 3.879, 17.15], [1.94, 3.879, 18.593], [1.94, 5.819, 20.036], [0.0, 5.819, 21.479], [0.0, 3.879, 22.922], [1.94, 3.879, 24.365], [1.94, 5.819, 25.807], [0.0, 5.819, 27.25], [0.0, 3.879, 28.693], [1.94, 3.879, 30.136], [1.94, 5.819, 31.579], [0.0, 5.819, 33.022], [3.879, 0.0, 17.15], [5.819, 0.0, 18.593], [5.819, 1.94, 20.036], [3.879, 1.94, 21.479], [3.879, 0.0, 22.922], [5.819, 0.0, 24.365], [5.819, 1.94, 25.807], [3.879, 1.94, 27.25], [3.879, 0.0, 28.693], [5.819, 0.0, 30.136], [5.819, 1.94, 31.579], [3.879, 1.94, 33.022], [3.879, 3.879, 17.15], [5.819, 3.879, 18.593], [5.819, 5.819, 20.036], [3.879, 5.819, 21.479], [3.879, 3.879, 22.922], [5.819, 3.879, 24.365], [5.819, 5.819, 25.807], [3.879, 5.819, 27.25], [3.879, 3.879, 28.693], [5.819, 3.879, 30.136], [5.819, 5.819, 31.579], [3.879, 5.819, 33.022]]}, "superlattice_after_relaxing": {"cell_A": [[7.758, 0.0, 0.0], [0.0, 7.758, 0.0], [0.0, 0.0, 33.743]], "symbols": ["Si", "Si", "Si", "Ge", "Ge", "Si", "Si", "Si", "Si", "Si", "Si", "Si", "Ge", "Si", "Ge", "Si", "Si", "Si", "Si", "Si", "Ge", "Si", "Si", "Si", "Si", "Ge", "Ge", "Si", "Si", "Ge", "Si", "Si", "Si", "Si", "Si", "Ge", "Si", "Si", "Si", "Si", "Si", "Si", "Si", "Si", "Si", "Ge", "Ge", "Si", "Ge", "Ge", "Ge", "Ge", "Ge", "Ge", "Ge", "Ge", "Ge", "Ge", "Ge", "Ge", "Ge", "Ge", "Ge", "Ge", "Ge", "Ge", "Ge", "Ge", "Ge", "Ge", "Ge", "Ge", "Ge", "Ge", "Ge", "Ge", "Ge", "Ge", "Ge", "Ge", "Ge", "Ge", "Ge", "Ge", "Ge", "Ge", "Ge", "Ge", "Ge", "Ge", "Ge", "Ge", "Ge", "Ge", "Ge", "Ge"], "positions_A": [[0.003, 0.004, 0.706], [1.95, 7.755, 2.044], [1.969, 1.938, 3.382], [0.001, 1.931, 4.742], [0.003, 7.741, 6.192], [1.945, 0.025, 7.563], [1.944, 1.94, 8.912], [0.011, 1.937, 10.27], [0.029, 3.877, 0.677], [1.944, 3.884, 2.044], [1.945, 5.821, 3.407], [0.032, 5.827, 4.776], [0.025, 3.897, 6.162], [1.968, 3.854, 7.541], [1.948, 5.819, 8.918], [7.742, 5.822, 10.297], [3.875, -0.002, 0.687], [5.808, 0.018, 2.03], [5.787, 1.919, 3.401], [3.875, 1.956, 4.767], [3.876, 0.007, 6.171], [5.814, 7.756, 7.582], [5.815, 1.919, 8.939], [3.869, 1.933, 10.277], [3.849, 3.882, 0.666], [5.814, 3.86, 2.02], [5.813, 5.84, 3.436], [3.847, 5.802, 4.798], [3.855, 3.871, 6.142], [5.788, 3.883, 7.56], [5.812, 5.84, 8.946], [3.896, 5.827, 10.304], [0.005, 0.008, 11.643], [1.944, 7.755, 13.001], [1.966, 1.941, 14.336], [0.006, 1.935, 15.709], [0.024, 3.872, 11.619], [1.943, 3.883, 12.992], [1.94, 5.818, 14.36], [0.03, 5.822, 15.735], [3.874, 0.005, 11.644], [5.815, 0.025, 12.981], [5.792, 1.915, 14.365], [3.872, 1.936, 15.715], [3.856, 3.876, 11.616], [5.816, 3.853, 12.979], [5.819, 5.845, 14.382], [3.85, 5.821, 15.735], [0.011, -0.022, 17.143], [1.945, 0.001, 18.587], [1.941, 1.94, 20.027], [-0.002, 1.94, 21.466], [-0.001, -0.0, 22.913], [1.939, 0.0, 24.36], [1.939, 1.94, 25.806], [-0.001, 1.94, 27.251], [-0.002, -0.0, 28.695], [1.938, -0.001, 30.135], [1.938, 1.933, 31.579], [0.009, 1.934, 33.04], [0.006, 3.9, 17.134], [1.944, 3.877, 18.579], [1.944, 5.817, 20.025], [-0.001, 5.817, 21.466], [-0.002, 3.879, 22.914], [1.939, 3.879, 24.36], [1.94, 5.818, 25.806], [-0.001, 5.818, 27.251], [-0.001, 3.879, 28.698], [1.938, 3.88, 30.144], [1.936, 5.825, 31.585], [0.004, 5.825, 33.047], [3.869, 0.002, 17.12], [5.814, -0.004, 18.569], [5.818, 1.939, 20.015], [3.881, 1.94, 21.469], [3.88, 0.001, 22.915], [5.819, -0.0, 24.361], [5.819, 1.94, 25.806], [3.88, 1.94, 27.252], [3.881, -0.0, 28.697], [5.82, 0.0, 30.146], [5.82, 1.939, 31.595], [3.869, 1.936, 33.035], [3.874, 3.876, 17.113], [5.815, 3.883, 18.569], [5.815, 5.819, 20.021], [3.88, 5.818, 21.472], [3.881, 3.878, 22.916], [5.819, 3.879, 24.361], [5.819, 5.818, 25.806], [3.88, 5.818, 27.252], [3.879, 3.88, 28.7], [5.82, 3.879, 30.147], [5.822, 5.82, 31.593], [3.875, 5.824, 33.032]]}, "run_times": ["r²SCAN+rVV10 relaxation of a strained layer in VASP, 2 runs (4 to 32 atoms): 169 to 1,095 s each on 16 vCPUs (Intel Xeon).", "r²SCAN and HSE06 levels of a strained layer in VASP, 2 runs (4 to 32 atoms): 178 to 1,542 s each on 16 vCPUs (AMD EPYC).", "r²SCAN levels of a strained layer, without and with spin–orbit coupling, in VASP, 2 runs (4 to 32 atoms): 91 to 342 s each on 16 vCPUs (Intel Xeon).", "r²SCAN relaxation of the superlattice in VASP (96 atoms): 679 s on 60 vCPUs (AMD EPYC)."]}